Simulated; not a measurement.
{"formula": "Rb2Al2Si3O10", "space_group": "Fdd2", "property": "second-order optical susceptibility", "method": {"name": "r²SCAN perturbation theory to third order, for the electrons at low frequency with the ions held", "program": "The DFT code, with our own scripts for the figures over directions", "known_error": "In our tests on 17 crystals with gaps over 1.5 eV in r²SCAN, a main entry was typically 15% from the one measured with infrared light and at worst 3 times it, in NaNO₂, and small entries were far rougher."}, "notes": ["The response has local fields but no excitons, and keeps r²SCAN's own gap, which is about 5.5 eV on its k-mesh, though a mesh can miss the band edges.", "d is half of χ⁽²⁾, in Voigt's notation with x, y and z along a, b and c. Symmetry, and Kleinman's at low frequency, gives the entries that aren't listed, and all change sign in the inverted crystal.", "A powder's d is Kurtz and Perry's root mean square over orientations, which ignores phase matching. The largest d is a size, without its sign.", "Miller's ratio is the powder's d over the cube of the mean linear susceptibility.", "The remaining notes are on the crystal's structure and ground state.", "The gap in r²SCAN is typically 20 to 30% too narrow, by our tests."], "values": {"powder_d_pm_per_V": 0.07, "largest_d_with_pump_and_harmonic_polarised_alike_pm_per_V": 0.12, "light_polarised_for_that_d": "along c", "d_pm_per_V": {"d33": -0.12, "d31": 0.08, "d32": -0.02}, "refractive_indices_for_light_polarised": {"along a": 1.514, "along b": 1.519, "along c": 1.53}, "miller_ratio_pm_per_V": 0.029}, "structure": {"cell": {"a": 17.266, "b": 18.605, "c": 6.522}, "sites": [["Rb", "16b", 0.0464, 0.187, 0], ["Al", "16b", 0.04, 0.0933, 0.4887], ["Si", "8a", 0, 0, 0.8714], ["Si", "16b", 0.1022, 0.4668, 0.7471], ["O", "16b", 0.0452, 0.0595, 0.7384], ["O", "16b", 0.0548, 0.4175, 0.9058], ["O", "16b", 0.0599, 0.1861, 0.4813], ["O", "16b", 0.0633, 0.459, 0.5171], ["O", "16b", 0.1033, 0.0501, 0.317]], "relaxed_in": "r²SCAN", "starting_structure": "a calculated one from the Materials Project"}, "ground_state": {"method": "r²SCAN", "program": "dft", "energy_above_hull_meV_per_atom": 14, "magnetic_order": "none"}, "run_times": {"this_property": ["r²SCAN DFPT Raman tensors and χ⁽²⁾ with their ground state (34 atoms, 3×3×3 k-mesh, further k-points of its own for the field's response): 96 s on 16 vCPUs (Intel Xeon)."]}}